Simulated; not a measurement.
{"formula": "CeRh3", "space_group": "Pm-3m", "property": "electron–phonon coupling and superconductivity", "method": {"name": "Harmonic phonons and their coupling to the electrons by linear response in PBEsol, with spin–orbit coupling, and then the isotropic Eliashberg equations, with an assumed μ* of 0.13, the conventional value (arXiv:cond-mat/9604124), which we take at the phonons' root mean square energy", "program": "dft", "known_error": "In our tests on 11 heavy superconductors it gave 0.4 to 3.4 times the measured transition temperatures, and typically 0.8 times, but no crystal in those tests has f electrons among its bands."}, "notes": ["The mesh of phonons stands for a supercell 12 Å wide. The electrons' smearing of 0.4 eV, with which the phonons were calculated, can hide a weak charge-density wave. For the sums over the Fermi surface, the phonons and their coupling were interpolated onto a much denser mesh.", "PBEsol treats the f electrons of Ce as ordinary band electrons, which is wrong where they are nearly localised. Their repulsion, which is left out, makes them heavier, and can break pairs or bind them without phonons, so the real heat capacity and transition may be quite different.", "A transition temperature of zero means that none was found down to 0.1 K.", "It's in PBEsol since we don't run r²SCAN's linear response with spin–orbit coupling.", "The remaining notes are on the crystal's structure and ground state.", "r²SCAN leaves the 4f electron of trivalent Ce at the Fermi level, which can make an insulator a metal. A partly filled 4f shell has several states in r²SCAN, and a calculation can end in one that is up to 0.1 eV per atom above the lowest."], "caution": "Some of these results are doubtful; see the notes after them.", "values": {"electron_phonon_coupling_lambda": 0.29, "lambda_by_the_element_that_moves": {"Ce": 0.08, "Rh": 0.21}, "three_lowest_branches_share_of_lambda_percent": 33, "most_strongly_coupled_share_of_the_zone_that_gives_half_of_lambda_percent": 44, "superconducting_temperature_K": 0.0, "superconducting_temperature_at_other_mu_star_K": {"0.10": 0, "0.16": 0}, "superconducting_temperature_anisotropic_K": 0.0, "sommerfeld_coefficient_with_phonon_enhancement_mJ_per_K2_per_mol_of_formula_units": 9.5, "states_of_both_spins_at_fermi_level_per_eV_per_atom": 0.78, "plasma_energy_eV": 5.5, "root_mean_square_fermi_speed_1e6_m_per_s": 0.48, "coupling_weighted_logarithmic_mean_phonon_energy_meV": 15, "coupling_weighted_root_mean_square_phonon_energy_meV": 16, "lambda_times_mean_square_phonon_energy_meV2": 78, "phonon_energy_below_which_half_of_lambda_lies_meV": 16, "highest_phonon_energy_meV": 26}, "measured": ["Measured: Sommerfeld coefficient 3.5 mJ/(K²·mol of atoms) (extrapolated from above 6.5 K).", "Measured: Sommerfeld coefficient 3.5 mJ/(K²·mol of atoms) (AuCu3 type)."], "structure": {"cell": {"a": 4.032}, "sites": [["Ce", "1a", 0, 0, 0], ["Rh", "3c", 0, 0.5, 0.5]], "relaxed_in": "r²SCAN", "starting_structure": "a measured one from the Crystallography Open Database"}, "ground_state": {"method": "r²SCAN", "program": "dft", "energy_above_hull_meV_per_atom": 0, "magnetic_order": "none"}, "notes_on_the_results": {"notes": ["The values aren't for the structure given, but for the one to which it relaxes again in PBEsol without spin–orbit coupling, where its volume is 2.5% smaller.", "With an eighth of the points on the mesh for the Fermi surface, λ comes out 1% lower. The full mesh's density of states is within 3% of the converged one. The phonons' own mesh wasn't refined. The phonons were calculated directly at none of the wavevectors that would double the primitive cell, so an instability there could be missed.", "The remaining notes are on the crystal's structure and ground state.", "Learned potentials relaxed some other structures of this formula and put them higher, and DFT didn't calculate them, so one may still be lower."]}, "run_times": {"this_property": ["PBEsol single point (4 atoms, 128 k-points): 4 s on 4 vCPUs (AMD EPYC).", "PBEsol relaxation, 2 runs (4 atoms): 7 s (9×9×9 k-mesh, 5 steps) and 12 s (3,456 k-points, 4 steps) on 4 vCPUs (AMD EPYC).", "PBEsol+SOC DFPT electron–phonon coupling with its ground state, Boltzmann resistivity and Eliashberg equations (4 atoms, 9×9×9 k-mesh, 3×3×3 q-mesh, 24×24×24 fine k- and q-mesh): 7.5 min on 60 vCPUs (Intel Xeon).", "Together these used 7.6 vCPU-hours."]}}